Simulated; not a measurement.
{"formula": "Mo3Si", "space_group": "Pm-3n", "property": "relaxed structure and ground state", "method": {"name": "revPBE", "program": "dft", "in_general": "The crystal is relaxed with density functional theory in a plane-wave PAW code, using revPBE, a GGA functional, with spin. DFT starts from a learned potential's guess (PET-MAD or PET-OMat) where that lies near the starting structure, and from the starting structure too where the guess goes far. A few collinear magnetic orders are tried wherever a moment survives, and the relaxation keeps the starting symmetry unless such an order lowers it. All this is at 0 K, for perfectly ordered crystals, without zero-point energy, spin–orbit coupling, a Hubbard U or long-range dispersion forces."}, "values": {"volume_Å3_per_atom": 14.9, "density_g_per_cm3": 8.8, "formation_energy_eV_per_atom": -0.31, "band_gap_eV": 0.0, "magnetic_order": "none"}, "structure": {"cell": {"a": 4.922}, "sites": [["Mo", "6c", 0.25, 0, 0.5], ["Si", "2a", 0, 0, 0]], "relaxed_in": "revPBE", "starting_structure": "a measured one from the Crystallography Open Database", "before_relaxation": {"space_group": "Pm-3n", "cell": {"a": 4.889}, "sites": [["Mo", "6c", 0.25, 0, 0.5], ["Si", "2a", 0, 0, 0]]}}, "measured": ["Measured at an unlisted temperature: a = 4.889 Å (Dopovidi Akademii Nauk Ukrains'koi RSR, Seriya A: Fiziko-Tekhnichni ta Matematichni Nauki, page 553, 1970; COD 1539541). The relaxed volume is 2.0% larger."], "notes_on_the_results": {"notes": ["Relaxed Mo₃Si: space group Pm-3n, 8 atoms in the primitive cell, 14.90 Å³ per atom, 8.80 g/cm³", "Neighbours: Mo has 10 Mo (2 at 2.46 and 8 at 3.01 Å) and 4 Si at 2.75 Å. Si has 12 Mo at 2.75 Å [icosahedron].", "Formation energy: −0.310 eV per atom, from bcc Mo (space group Im-3m) and Si (space group Fd-3m).", "Magnetism: no moments. No lower state came from starting with parallel spins.", "Band gap (revPBE): none, so it is a metal. The density of states at the Fermi level, averaged over about 0.1 eV, is 0.47 per eV per atom."]}, "run_times": {"this_calculation": ["revPBE single point, 5 runs (8 atoms): from 4 s (5×5×5 k-mesh, spin-polarised) to 5 s (686 k-points) on 4 vCPUs (Intel Xeon), summing to 22 s.", "revPBE relaxation (8 atoms, 500 k-points, 5 steps): 5 s on 4 vCPUs (Intel Xeon).", "revPBE single point with band energies (8 atoms, 500 k-points, bands at 85 k-points): 30 s on 4 vCPUs (Intel Xeon).", "Together these used 3.8 vCPU-minutes."]}}